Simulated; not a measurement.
{"formula": "Ca3V2Cu2P4", "space_group": "P-3m1", "property": "magnetic ground state among collinear orders", "method": {"name": "r²SCAN", "program": "dft", "known_error": "On metals of V to Ni other than oxides and halides in our tests, it told rightly whether a magnet has a net moment or is an antiferromagnet in 82 of 96, made strong magnets' net moments 14% too large on average, and gave moments to 13 of 22 that have no magnetic order. Its competing phases and elements may have used any of our builds. Put on one zero, their energies agreed within 0.13 meV per atom in nine of ten, but about one magnetic run in fifty ended in another state."}, "notes": ["The moments are spins alone, and a site's is that within a sphere whose radius is about 0.4 of its atom's shortest bond.", "A label such as P2 counts that element's sites, in the structure's order.", "Plain r²SCAN's moments in the antiferromagnetic metals that we tested were about right where the measured ones are large, but 1 to 2 μB too high where those are about 2 μB or less. Plain r²SCAN also gives moments, small or large, to many metals that have no magnetic order."], "caution": "Some of these results are doubtful; see the notes after them.", "structure": {"cell": {"a": 3.944, "c": 15.04}, "sites": [["Ca", "1a", 0, 0, 0], ["Ca", "2c", 0, 0, 0.2679], ["V", "2d", "1/3", "2/3", 0.4477], ["Cu", "2d", "1/3", "2/3", 0.8653], ["P", "2d", "1/3", "2/3", 0.1328], ["P", "2d", "1/3", "2/3", 0.6096]], "relaxed_in": "r²SCAN", "starting_structure": "a calculated one from the Open Quantum Materials Database"}, "values": {"magnetic_order": "antiferromagnetic", "kind_of_order_is_decided_in_this_method": true, "net_moment_μB_per_formula_unit": 0.0, "site_moments_μB": {"V": [1.51, -1.51], "P2": [0.06, -0.06]}, "list_of_orders": [{"order": "the ground state's order (spins opposed in all of the V–V pairs at 2.71 Å and none at 13.74 Å)", "energy_meV_per_magnetic_atom": -73}, {"order": "spins opposed in all of the V–V pairs at 2.71 Å and all at 13.74 Å", "energy_meV_per_magnetic_atom": -67}, {"order": "no moments", "energy_meV_per_magnetic_atom": 0}, {"order": "parallel spins", "energy_meV_per_magnetic_atom": 301}]}, "ground_state": {"method": "r²SCAN", "program": "dft", "energy_above_hull_meV_per_atom": 54}, "notes_on_the_results": {"notes": ["By their coarse meshes of k-points, the list's energies can be several meV off.", "Spins are opposed in all of the V–V pairs at 2.77 Å and in none at 3.94 Å. The spins form (001) layers 1.6 to 13.5 Å apart, two up and two down. Only some starts reach its moments, and DFT often gives such a metal moments that the real one lacks, so this one's may not be real.", "This is the lowest state found from 11 collinear starts. The list's distances and energies, per V, are from rougher runs with fewer k-points, on the structure relaxed from parallel spins. With the two compared states relaxed and with the full k-points, this state lies 95 meV per V below the state without moments."]}}